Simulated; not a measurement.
{"formula": "La2Mn2C3", "space_group": "C2/m", "property": "magnetic ordering temperature, exchange couplings and magnons", "method": {"name": "r²SCAN linear response, with a classical Monte Carlo", "program": "The DFT code and UppASD 6.0.2"}, "notes": ["The spins are turned slightly, with all the electrons free to relax, and the energy is mapped on E = −Σ J e·e over pairs of unit vectors, so a positive J favours parallel spins.", "The model leaves out anisotropy, which can hold a collinear order against a small gain.", "The Curie–Weiss temperature is much rougher than an ordering temperature, and can have the wrong sign where couplings compete.", "A coupling's neighbours are the number of such pairs that an atom of its first site has, on average.", "The remaining notes are on the crystal's structure and ground state.", "r²SCAN can give a metal moments that are too large, or that the real one lacks, and can choose the wrong order."], "caution": "Some of these results are doubtful; see the notes after them.", "values": {"neel_temperature_K": null, "mean_field_temperature_K": null, "curie_weiss_temperature_K": 219, "model_keeps_the_order": false, "magnon_bandwidth_meV": null, "mean_spins_with_what_they_induce_μB": {"Mn": 1.63}, "chief_couplings": [{"pair": "Mn–Mn", "distance_Å": 2.63, "neighbours": 2, "spins": "opposed", "J_meV": -17.0}, {"pair": "Mn–Mn", "distance_Å": 3.57, "neighbours": 2, "spins": "parallel", "J_meV": 24.1}, {"pair": "Mn–Mn", "distance_Å": 3.76, "neighbours": 1, "spins": "opposed", "J_meV": 50.6}, {"pair": "Mn–Mn", "distance_Å": 5.19, "neighbours": 2, "spins": "opposed", "J_meV": -12.0}, {"pair": "Mn–Mn", "distance_Å": 5.52, "neighbours": 4, "spins": "parallel", "J_meV": 7.8}, {"pair": "Mn–Mn", "distance_Å": 7.05, "neighbours": 4, "spins": "parallel", "J_meV": 3.1}, {"pair": "Mn–Mn", "distance_Å": 7.15, "neighbours": 2, "spins": "parallel", "J_meV": -7.0}, {"pair": "Mn–Mn", "distance_Å": 9.07, "neighbours": 2, "spins": "opposed", "J_meV": 7.1}]}, "structure": {"cell": {"a": 10.443, "b": 3.574, "c": 5.852, "beta": 104.26}, "sites": [["La", "4i", 0.3998, 0, 0.6851], ["Mn", "4i", 0.1599, 0, 0.9067], ["C", "2a", 0, 0, 0], ["C", "4i", 0.3004, 0, 0.2037]], "relaxed_in": "r²SCAN", "starting_structure": "a calculated one from the Alexandria database"}, "ground_state": {"method": "r²SCAN", "program": "dft", "energy_above_hull_meV_per_atom": 84, "magnetic_order": "antiferromagnetic"}, "notes_on_the_results": {"notes": ["With all its spins parallel, the crystal lies 69 meV per spin above this order in r²SCAN, which is far more than in the model. So its spins don't follow the model, and none of these values can be relied on.", "In this calculation it is a metal.", "All of one atom's couplings add up to: Mn +81.3 meV. In such a sum each counts as positive where it favours this order. The model fades them out between 12 and 24 Å, and each sum is of the faded ones, though the chief couplings are given whole. In the model, parallel spins lie 12 meV per spin above this order, with the structure held.", "Cooled in UppASD, the model ends in a spiral or canted state, 29 meV per spin below this order. That gain is 41.7% of the cooled state's energy. In that state the Mn–Mn pairs at 2.63 Å that are opposed in this order have a mean cosine of +0.78, and the Mn–Mn pairs at 3.76 Å that are opposed in this order have a mean cosine of +1.00.", "In a classical Monte Carlo (UppASD) the cooled state orders at 363 K, against 532 K in mean field. Since that state isn't the collinear order that was calculated, neither of its temperatures is given as a value. Couplings from small turns may not hold so far from the calculated order, so they suggest only that turning some spins would lower it.", "The response is on a k-mesh of 784 points, with a smearing of 0.1 eV.", "A metal's distant couplings converge slowly. In our test on 142 metals of up to 16 atoms, by the force theorem, a k-mesh 1.5 times as fine, with the couplings faded out by 36 Å, changed the mean-field temperature by a median 1%. It changed those stiffnesses and magnon speeds that we would give as values by a median 3%, and one in ten by over 14%, and it reversed the order's stability against small turns in 9 of the metals."]}, "run_times": {"this_property": ["r²SCAN single point (7 atoms, 144 k-points, spin-polarised, light settings): 14 s on 4 vCPUs (AMD EPYC).", "r²SCAN single point with exchange couplings (7 atoms, 784 k-points, spin-polarised): 9.2 min on 16 vCPUs (Intel Xeon).", "UppASD, classical Heisenberg Monte Carlo temperature scan with the model's ground state (2 spins and 1,101 couplings per cell, supercells of some thousands of spins): 7.4 min on 4 vCPUs (Intel Xeon).", "Together these used 3.0 vCPU-hours."]}}